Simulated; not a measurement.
{"formula": "Y5SiSe4", "space_group": "I4/m", "property": "Bader charges", "method": {"name": "r²SCAN, with Bader's analysis of the density", "program": "our DFT code", "known_error": "In our tests on over 100 crystals, our DFT code's and VASP's mean charges of an element differed by 0.01 e in the median, and by about 0.3 e at most, in perchlorates, where our DFT code's match a calculation with all the electrons."}, "notes": ["A Bader charge is not an oxidation state: in a salt it's usually smaller, and in an alloy it also counts how the atoms share the space.", "Our own script averages the atoms' charges, and gives any maximum of the density on a bond between two like atoms of a non-metal or metalloid to those atoms.", "Electrons between the atoms, as in an electride, count as an atom's unless the density has a maximum there."], "values": {"mean_charges_e": {"Y": 1.72, "Si": -2.28, "Se": -1.58}, "mean_basin_volumes_Å3": {"Y": 16.1, "Si": 34.3, "Se": 31.9}}, "structure": {"cell": {"a": 9.165, "c": 5.775}, "sites": [["Y", "2a", 0, 0, 0], ["Y", "8h", 0.2119, 0.4035, 0], ["Si", "2b", 0, 0, 0.5], ["Se", "8h", 0.097, 0.697, 0]], "relaxed_in": "r²SCAN", "starting_structure": "a calculated one from the Alexandria database"}, "ground_state": {"method": "r²SCAN", "program": "our DFT code", "energy_above_hull_meV_per_atom": 0, "magnetic_order": "none"}, "run_times": {"this_property": ["Our DFT code, r²SCAN single point with Bader charges (10 atoms, 360 k-points): 29 s on 4 vCPUs (AMD EPYC)."]}}